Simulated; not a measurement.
{"formula": "Cu3AsS4", "space_group": "I-42m", "property": "point defect", "of": {"defect": "interstitial As"}, "method": {"name": "HSE06 supercell at one k-point, with the atoms held where r²SCAN left them after a search in PBEsol, and corrected for its size", "program": "VASP 6.6.1, with our DFT code for the band gap and the permittivities, and pydefect 0.10.1 for the correction", "known_error": "This sort of defect wasn't checked systematically, but donors' levels deeper than 0.1 eV were 0.3 eV from measured ones on average, and anion vacancies' 0.5 eV; those tests had no host whose gap r²SCAN closes."}, "notes": ["Charges from +3 to +1 were calculated, in a supercell of 48 atoms whose images lie 9.8 Å apart. There, at one mean-value k-point, away from Γ, VASP relaxed eleven defect structures with PBEsol, and then, with r²SCAN, the best at each charge that the defect held. A relaxation stops, often at its first step in the second functional, once it is predicted to gain under 4 meV more in the first or 8 meV in the second, and that gain is counted. One that runs out of steps may have up to 50 meV left. The size correction (after Kumagai and Oba) uses a static permittivity of 15.9 to 16.4 by axis, from our DFT code's perturbation theory with r²SCAN. That functional gives this crystal next to no gap, so the permittivity is a rough one, from a coarse k-mesh that avoids the points of high symmetry.", "VASP then ran HSE06 on one of the defect's structures and on the perfect cell, with the atoms held. Those are the states that were stable in r²SCAN or might become so, and the hybrid hasn't tested any other charge. The valence-band top is the perfect cell's highest level, moved by r²SCAN's step from its k-point to the true top, and the gap of 0.7 eV is HSE06's by our DFT code.", "Only its likeliest places were calculated, so a lower one may have been missed. Only the nearest neighbours are listed, so longer bonds may be left out.", "The remaining notes are on the crystal's structure and ground state.", "r²SCAN puts Cu's and Ag's filled d levels too high, so such a compound's gap is typically 0.6 to 1.1 eV too narrow, and can close."], "caution": "Some of these results are doubtful; see the notes after them.", "values": {"host_band_gap_eV": 0.73, "stable_charges": [1, 0], "further_charges_may_be_stable": true, "transition_levels": [{"charges": "+1/0", "above_valence_band_eV": null, "below_conduction_band_eV": null}]}, "structure": {"cell": {"a": 5.259, "c": 10.481}, "sites": [["Cu", "2a", 0, 0, 0], ["Cu", "4d", 0, 0.5, 0.25], ["As", "2b", 0, 0, 0.5], ["S", "8i", 0.2531, 0.2531, 0.1258]], "relaxed_in": "r²SCAN", "starting_structure": "a calculated one from the Materials Cloud three-dimensional crystals database, as copied in the data set Massive Atomic Diversity"}, "ground_state": {"method": "r²SCAN", "program": "our DFT code", "energy_above_hull_meV_per_atom": 22, "magnetic_order": "none"}, "notes_on_the_results": {"notes": ["As the Fermi level rises through the gap, the defect's charge goes from +1 to 0. (+1/0) isn't settled: at a charge of 0, not every starting structure settled in the search for a distortion that traps its electron. It isn't known whether the defect can turn negative.", "Counting from the valence-band top, the study from r²SCAN's energies, in the same gap, has (+1/0) not settled.", "At a charge of +1, it has 1 S at 2.10 Å, 2 Cu at 2.41 to 2.49 Å and 1 As at 2.50 Å, and one S atom has moved 1.6 Å away from it.", "At a charge of +1, HSE06 leaves a force of 0.7 eV/Å, net of any in the perfect cell, on an atom, so that state might gain up to some tenths of an eV by relaxing.", "In r²SCAN the crystal's bands meet or nearly do, so its step to the valence-band top is rough."]}, "run_times": {"this_property": ["Our DFT code, r²SCAN single point, 2 runs (8 atoms): 7 s (75 k-points) and 11 s (245 k-points) on 4 vCPUs (AMD EPYC).", "Our DFT code, r²SCAN single point with band energies, 3 runs (8 atoms, 147 k-points): from 12 s (bands at 4 k-points) to 22 s (bands at 90 k-points) on 4 vCPUs (AMD EPYC), summing to 47 s.", "Our DFT code, r²SCAN single point with band energies (8 atoms, 147 k-points, bands at 463 k-points): 17 s on 16 vCPUs (AMD EPYC).", "Our DFT code, HSE06 single point with band energies, 2 runs (8 atoms, 5×5×5 k-mesh): 54 s (bands at 3 k-points) and 58 s (bands at 4 k-points) on 16 vCPUs (AMD EPYC).", "Our DFT code, HSE06 single point (8 atoms, 5×5×5 k-mesh): 28 s on 16 vCPUs (AMD EPYC).", "Our DFT code, r²SCAN DFPT permittivity and Born charges with their ground state (8 atoms, 75 k-points): 3.4 min on 4 vCPUs (AMD EPYC).", "Our DFT code, r²SCAN DFPT Γ-point phonons with their ground state (8 atoms, 75 k-points): 24 min on 4 vCPUs (AMD EPYC).", "pydefect, finite-size charge corrections, 13 runs: 2 to 3 s each on 4 vCPUs, summing to 34 s.", "Its runs, timed or not, include those on the perfect crystal, and the semilocal search for the defect's structures."]}}